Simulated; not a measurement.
{"formula": "Na2Ag2Br5", "space_group": "Ima2", "property": "band gap", "method": {"name": "HSE06, without phonons or spin–orbit coupling", "program": "dft", "known_error": "In our tests HSE06 closed several narrow gaps, of up to 0.3 eV, and an optical one of 0.75 eV. A zero can also be false where the real crystal has a lower symmetry."}, "notes": ["The calculation keeps the crystal's symmetry, so it could miss a gap that needs orbitals or charges to order, or atoms to pair."], "caution": "The crystal's structure or ground state is in some doubt; see the notes after the results.", "structure": {"cell": {"a": 17.629, "b": 7.57, "c": 7.563}, "sites": [["Na", "8c", 0.1076, 0.0543, 0], ["Ag", "4a", 0, 0, 0.4052], ["Ag", "4b", 0.25, 0.5988, 0.0534], ["Br", "4b", 0.25, 0.5834, 0.4005], ["Br", "8c", 0.0308, 0.7546, 0.6567], ["Br", "8c", 0.1454, 0.0962, 0.3823]], "relaxed_in": "r²SCAN+rVV10", "starting_structure": "a calculated one from the Alexandria database"}, "values": {"band_gap_eV": 0.0}, "ground_state": {"method": "r²SCAN+rVV10", "program": "dft", "energy_above_hull_meV_per_atom": 65, "band_gap_eV": 0.0, "magnetic_order": "none"}, "notes_on_the_results": {"notes": ["The remaining notes are on the crystal's structure and ground state.", "By the formula's charges, there are holes on its Ag or its anions, which r²SCAN+rVV10 may spread too far. So the real crystal may have moments or a gap, as most other salts with such holes do in our calculations."]}, "run_times": {"this_property": ["HSE06 single point with band energies (18 atoms, 32 k-points, bands at 8 k-points): 59 s on 32 vCPUs (Intel Xeon).", "HSE06 single point (18 atoms, 32 k-points): 33 s on 32 vCPUs (Intel Xeon).", "Together these used 49 vCPU-minutes."]}}